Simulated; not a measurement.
{"formula": "MgCr2S4", "space_group": "P-3m1", "property": "refractive index and optical absorption", "method": {"name": "r²SCAN+rVV10 by independent particles, moved to HSE06's gap, without excitons, local fields, phonons or spin–orbit coupling", "program": "dft", "known_error": "We have no test on magnets, and in our tests on 54 other crystals with direct gaps over 1.2 eV, it missed the refractive index measured below the gap by 3% on average."}, "notes": ["In a magnet one shift for all transitions is crude, and those within an ion's own shell, which colour many such crystals, are missing. Local fields would lower the index and the absorption most for light polarised perpendicular to its layers. In our tests on four layered semiconductors, that index less the one within the layers was 0.2 to 0.6 too high, so a large birefringence may be half the real one, and a small one many times too small or of the wrong sign.", "HSE06 can open a false gap in a magnetic chalcogenide, pnictide or intermetallic compound of V, Cr, Fe, Co or Ni that is really a metal, or make a real gap far too wide: in one of our tests three times the measured one.", "The onsets share the error of HSE06's gap. In our tests on 44 magnetic insulators of 3d metals, HSE06 missed the measured gap, mostly an edge of absorption, by 0.7 eV on average, and was usually too wide.", "Coordinates of k are in the reciprocal axes of the conventional cell.", "The remaining notes are on the crystal's structure and ground state.", "Without a U, the gap in r²SCAN+rVV10 of a compound with moments on an open d shell can be several times too narrow.", "r²SCAN+rVV10 can choose the wrong magnetic order, or give one to a crystal that really has none."], "caution": "The crystal's structure or ground state is in some doubt; see the notes after the results.", "values": {"refractive_index_at_long_wavelengths": 2.8, "electronic_permittivity": 7.85, "refractive_index_at_589_nm": 3.19, "refractive_index_at_589_nm_by_polarisation": {"across c": 3.26, "along c": 3.04}, "birefringence_at_long_wavelengths": 0.206, "birefringence_at_589_nm": 0.223, "abbe_number": null, "onset_of_direct_absorption_at_1_per_μm_eV": 2.4, "onset_above_band_gap_eV": 0.88, "onset_of_direct_absorption_at_10_per_μm_eV": 2.51, "direct_absorption_at_589_nm_per_μm": 0, "efficiency_of_an_ideal_solar_cell_0.5_μm_thick_by_direct_absorption_percent": 8.2}, "structure": {"cell": {"a": 3.493, "c": 11.562}, "sites": [["Mg", "1a", 0, 0, 0], ["Cr", "2c", 0, 0, 0.2682], ["S", "2d", "1/3", "2/3", 0.1348], ["S", "2d", "1/3", "2/3", 0.6281]], "relaxed_in": "r²SCAN+rVV10", "starting_structure": "a calculated one from the Materials Project"}, "ground_state": {"method": "r²SCAN+rVV10", "program": "dft", "energy_above_hull_meV_per_atom": 89, "magnetic_order": "ferromagnetic", "kind_of_order_is_decided_in_this_method": false}, "notes_on_the_results": {"notes": ["Every transition is moved up by 0.88 eV, which makes the least direct gap 2.40 eV, as in HSE06. The band gap in HSE06 is 1.52 eV, and without phonons nothing is absorbed between the two.", "The transition across r²SCAN+rVV10's least direct gap, at a point near k = (0, 0.26, 0.37), is weak: its Kane energy 2|p|²/m is 0.37 eV, as a mean over polarisations (0.08 across c and 0.93 along c). The first transition at that point whose mean Kane energy is 1 eV or more lies 1.76 eV higher.", "The polarisations' onsets lie close together: their spread, from where one reaches 1 per μm to where all do, is 0.02 eV.", "Up to 9 eV, the mean ε₂, smoothed by 0.1 eV, has peaks of 6.5 at 3.3 eV, 9.2 at 5.0 eV, 8.9 at 5.6 eV and 6.4 at 6.9 eV.", "The mean index rises by 0.6574 from 656 to 486 nm, for an Abbe number of 3.3, which doesn't count, since the crystal absorbs at or near those wavelengths.", "Sunlight (AM1.5G) offers 28.4 mA/cm² above the band gap of 1.52 eV, of which a film 500 nm thick on a mirror, with no reflection at its front, absorbs 7.5 by direct transitions. With only the radiative loss of a perfect absorber with that gap, a film's efficiency would be 8.2%. With so indirect a gap a real film also absorbs with a phonon's help, as silicon does, and could be far more efficient.", "The remaining notes are on the crystal's structure and ground state.", "The crystal lies 89 meV per atom above another structure of this formula, one from the Materials Project in space group Fd-3m.", "The magnetic order is undecided, since the lowest states are too close to rank with confidence.", "The gap depends on the order: in r²SCAN+rVV10 and on the same k-points, another state, with opposed spins and no net moment, has a gap that is 0.06 eV wider."]}, "run_times": {"this_property": ["HSE06 single point with band energies (7 atoms, 72 k-points, bands at 5 k-points, spin-polarised): 19 s on 16 vCPUs (AMD EPYC).", "r²SCAN+rVV10 single point with independent-particle optics (7 atoms, 432 k-points, 70 bands, k·p interpolation between the k-points, spin-polarised): 41 s on 4 vCPUs (AMD EPYC).", "r²SCAN+rVV10 single point with independent-particle optics (7 atoms, 432 k-points, 1 k-point for the optics, 22 empty bands, spin-polarised): 50 s on 4 vCPUs (AMD EPYC).", "Together these used 11 vCPU-minutes."]}}